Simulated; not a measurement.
{"series": "Selective deposition: a layer of each inhibitor on bare W(110)", "what_changes": "the inhibitor", "about": "These values are gathered from the members' own records, and the series may have further members that aren't given here. A pair of members is compared in the methods that have both. The methods disagree on it if two put it in opposite orders, each by more than any stated margin, and it's otherwise too close to tell if one is within that margin. Signs are counted likewise. A percentage is null where the mean size is within the margin. Agreement between methods doesn't show that they're right.", "quantities": [{"quantity": "the energy of adding the first molecule, in eV", "methods_and_checks": ["Plane-wave PAW DFT on slabs in the DFT code, with no zero-point terms. Learned potentials proposed the packings, r²SCAN+rVV10 relaxed them, and any other method is a single point on those. Each energy is that of its own equation, and the full layer is by our own criterion. A lower packing may exist. This method's transition states missed our check against measurements: r²SCAN+rVV10 put 18 of 19, mostly of small molecules on silicon and metals, lower against the gas than experiments do, and was off by 0.38 eV on average (76% of their mean size, or 3.7 decades in a rate at 250 °C), and rev-vdW-DF2 by 0.30 eV (59%). A second check judged r²SCAN+rVV10's mean errors by pass marks that we fixed beforehand. Its measurements are mostly of small molecules, and its desorptions mostly of weakly bound ones, near 200 K. The 55 free-energy barriers to desorption from metals were 22% off, mostly too high, which passes, but is no better than guessing one value for all (rev-vdW-DF2 was 30% off, mostly too low, and misses). Without Au and Ag r²SCAN+rVV10's error is 32%, which would miss. The 31 on bare oxides and graphite were 18% off, which passes (rev-vdW-DF2 was 29% off, and misses). The 20 prefactors of desorption were 1.5 decades off, mostly too high, which only just passes, but is no better than guessing one value for all. The 16 free-energy barriers to a first reaction on metals were 26% off, mostly too low, which misses (rev-vdW-DF2 was 26% off, mostly too low, and misses). The 14 free-energy barriers to a layer's decomposition on metals were 51% off, mostly too high, which misses, and is no better than guessing one value for all (rev-vdW-DF2 was 50% off, and misses). The worst was four times too high, in a perfect layer that left its fragments no free site, and 3 more layers gave no value. The 10 chances that a precursor reacts at a collision were 4.2 decades off, too high in 8, which misses, and is no better than guessing one value for all (rev-vdW-DF2 was 4.0 decades off, too high in 8, and misses). About half of those references are our estimates from the dose that saturates a face, whereas the calculation is for its best site. The 12 chances that H₂ or CH₄ reacts at a collision with a metal were 1.6 decades off, too high in 12, which passes (rev-vdW-DF2 was 1.0 decades off, too high in 10, and passes). The 43 full layers' densities were 27% off, which misses. On metals the outcome was right for 42 of 43 molecules that react on heating, and 18 of 27 that leave whole, which misses. Another 5 of its slowest cases hadn't ended. No rate was checked for a precursor of Mo, Ru or Hf, on a native oxide, or for any precursor on a layer. The agreement is also counted without RPBE, for lack of a dispersion term. These are calculated steps on ideal slabs, and no forecast of whether or where a film grows, even where the methods agree. A rule that we built on such steps called 22 of 50 published cases of selective deposition rightly (44%), where always saying “no selectivity” gets 25."], "members": [{"member": "APTES [(3-aminopropyl)triethoxysilane]", "note": "APTES → SiC₇H₁₈NO₂* + C₂H₅O*, up to 1.3 per nm².", "r²SCAN+rVV10": -4.26, "rev-vdW-DF2": -3.84, "optB88-vdW": -3.89, "RPBE": -1.05}, {"member": "AcOH [acetic acid]", "note": "AcOH → C₂H₃O₂* + ½ H₂ (scission of its O–H bond), up to 7.4 per nm².", "r²SCAN+rVV10": -2.27, "rev-vdW-DF2": -2.1, "optB88-vdW": -2.2, "RPBE": -1.33}, {"member": "BuCCH [1-hexyne]", "note": "BuCCH → C₆H₉* + ½ H₂ (scission of its C–H bond), up to 5.4 per nm². Its own record lists a doubt.", "r²SCAN+rVV10": -4.21, "rev-vdW-DF2": -3.8, "optB88-vdW": -3.69, "RPBE": -2.53}, {"member": "BuCHCH₂ [1-hexene]", "note": "BuCHCH₂ → C₆H₁₁* + ½ H₂ (scission of one of its C–H bonds), up to 3.4 per nm².", "r²SCAN+rVV10": -2.25, "rev-vdW-DF2": -1.9, "optB88-vdW": -1.7, "RPBE": -0.33}, {"member": "BuCN [pentanenitrile]", "note": "BuCN → C₅H₈N* + ½ H₂ (scission of one of its C–H bonds), up to 2.7 per nm².", "r²SCAN+rVV10": -3.46, "rev-vdW-DF2": -3.03, "optB88-vdW": -2.81, "RPBE": -1.29}, {"member": "BuNH₂ [butylamine]", "note": "BuNH₂ → C₄H₁₀N* + ½ H₂ (scission of its N–H bond), up to 6.1 per nm². Its own record lists a doubt.", "r²SCAN+rVV10": -1.8, "rev-vdW-DF2": -1.68, "optB88-vdW": -1.74, "RPBE": -0.56}, {"member": "BuPO₃H₂ [butylphosphonic acid]", "note": "BuPO₃H₂ → PC₄H₁₀O₃* + ½ H₂ (scission of its O–H bond), up to 5.4 per nm². Its own record lists a doubt.", "r²SCAN+rVV10": -2.98, "rev-vdW-DF2": -2.68, "optB88-vdW": -2.82, "RPBE": -1.16}, {"member": "BuSH [butanethiol]", "note": "BuSH → C₄H₉S* + ½ H₂ (scission of its S–H bond), up to 6.1 per nm².", "r²SCAN+rVV10": -2.84, "rev-vdW-DF2": -2.58, "optB88-vdW": -2.56, "RPBE": -1.47}, {"member": "CF₃COOH [trifluoroacetic acid]", "note": "CF₃COOH → C₂OF₃* + O* + ½ H₂ (scission of its O–H bond, in whose relaxed product other bonds changed too (C–O parted)), up to 3.4 per nm². Its own record lists a doubt.", "r²SCAN+rVV10": -4.53, "rev-vdW-DF2": -4.06, "optB88-vdW": -4.12, "RPBE": -2.71}, {"member": "CF₃C₂H₄SH [3,3,3-trifluoropropanethiol]", "note": "CF₃C₂H₄SH → C₃H₄SF₃* + ½ H₂ (scission of its S–H bond), up to 6.1 per nm². Its own record lists a doubt.", "r²SCAN+rVV10": -2.66, "rev-vdW-DF2": -2.43, "optB88-vdW": -2.4, "RPBE": -1.63}, {"member": "C₆H₆ [benzene]", "note": "C₆H₆ → C₆H₅* + ½ H₂ (scission of one of its C–H bonds), up to 2.7 per nm².", "r²SCAN+rVV10": -2.03, "rev-vdW-DF2": -1.78, "optB88-vdW": -1.59, "RPBE": -0.3}, {"member": "EtI [iodoethane]", "note": "EtI → C₂H₄* + I* + ½ H₂ (scission of its C–I bond, in whose relaxed product other bonds changed too (C–H parted)), up to 2.7 per nm². Its own record lists a doubt.", "r²SCAN+rVV10": -3.46, "rev-vdW-DF2": -3.06, "optB88-vdW": -2.9, "RPBE": -1.79}, {"member": "EtOH [ethanol]", "note": "EtOH → C₂H₅O* + ½ H₂ (scission of its O–H bond), up to 6.7 per nm².", "r²SCAN+rVV10": -1.84, "rev-vdW-DF2": -1.68, "optB88-vdW": -1.75, "RPBE": -0.79}, {"member": "EtSH [ethanethiol]", "note": "EtSH → C₂H₅S* + ½ H₂ (scission of its S–H bond), up to 6.1 per nm². Its own record lists a doubt.", "r²SCAN+rVV10": -2.71, "rev-vdW-DF2": -2.48, "optB88-vdW": -2.44, "RPBE": -1.71}, {"member": "Et₂S [diethyl sulfide]", "note": "Et₂S → C₂H₅S* + C₂H₅*, up to 2.7 per nm².", "r²SCAN+rVV10": -3.65, "rev-vdW-DF2": -3.19, "optB88-vdW": -3.03, "RPBE": -1.78}, {"member": "Et₂S₂ [diethyl disulfide]", "note": "Et₂S₂ → 2 C₂H₅S*, up to 2.7 per nm².", "r²SCAN+rVV10": -5.58, "rev-vdW-DF2": -5.04, "optB88-vdW": -4.94, "RPBE": -3.64}, {"member": "FC₆H₄NH₂ [4-fluoroaniline]", "note": "FC₆H₄NH₂ → C₆H₅NF* + ½ H₂ (scission of its N–H bond), up to 2.7 per nm².", "r²SCAN+rVV10": -2.98, "rev-vdW-DF2": -2.66, "optB88-vdW": -2.44, "RPBE": -0.78}, {"member": "HBpin [pinacolborane]", "note": "HBpin → BC₆H₁₂O₂* + ½ H₂ (scission of its B–H bond), up to 2.7 per nm². Its own record lists a doubt.", "r²SCAN+rVV10": -1.47, "rev-vdW-DF2": -1.23, "optB88-vdW": -1.24, "RPBE": 0.11}, {"member": "HCOOH [formic acid]", "note": "HCOOH → CHO₂* + ½ H₂ (scission of its O–H bond), up to 7.4 per nm². Its own record lists a doubt.", "r²SCAN+rVV10": -2.18, "rev-vdW-DF2": -2.01, "optB88-vdW": -2.1, "RPBE": -1.31}, {"member": "Hacac [acetylacetone (enol)]", "note": "Hacac → C₅H₇O₂* + ½ H₂ (scission of its O–H bond), up to 2.7 per nm². Its own record lists a doubt.", "r²SCAN+rVV10": -3.42, "rev-vdW-DF2": -3.03, "optB88-vdW": -3.04, "RPBE": -1.22}, {"member": "HexSH [hexanethiol]", "note": "HexSH → C₆H₁₃S* + ½ H₂ (scission of its S–H bond), up to 6.1 per nm².", "r²SCAN+rVV10": -3.06, "rev-vdW-DF2": -2.76, "optB88-vdW": -2.78, "RPBE": -1.42}, {"member": "Hhfac [hexafluoroacetylacetone (enol)]", "note": "Hhfac → C₅HO₂F₆* + ½ H₂ (scission of its O–H bond), up to 2.0 per nm².", "r²SCAN+rVV10": -4.16, "rev-vdW-DF2": -3.62, "optB88-vdW": -3.68, "RPBE": -1.55}, {"member": "Hthd [2,2,6,6-tetramethyl-3,5-heptanedione (enol)]", "note": "Hthd → C₁₁H₁₉O₂* + ½ H₂ (scission of its O–H bond), up to 1.3 per nm². Its own record lists a doubt.", "r²SCAN+rVV10": -3.69, "rev-vdW-DF2": -3.2, "optB88-vdW": -3.23, "RPBE": -0.48}, {"member": "IMe [1,3-dimethylimidazol-2-ylidene]", "note": "IMe → C₅H₇N₂* + ½ H₂ (scission of one of its C–H bonds), up to 3.4 per nm².", "r²SCAN+rVV10": -3.41, "rev-vdW-DF2": -3.02, "optB88-vdW": -2.8, "RPBE": -1.19}, {"member": "IiPr [1,3-diisopropylimidazol-2-ylidene]", "note": "IiPr → C₉H₁₅N₂* + ½ H₂ (scission of one of its C–H bonds), up to 1.3 per nm².", "r²SCAN+rVV10": -3.84, "rev-vdW-DF2": -3.42, "optB88-vdW": -3.24, "RPBE": -0.9}, {"member": "MeSH [methanethiol]", "note": "MeSH → CH₃S* + ½ H₂ (scission of its S–H bond), up to 8.1 per nm². Its own record lists a doubt.", "r²SCAN+rVV10": -2.57, "rev-vdW-DF2": -2.37, "optB88-vdW": -2.31, "RPBE": -1.7}, {"member": "MeSO₃H [methanesulfonic acid]", "note": "MeSO₃H → CH₃SO₃* + ½ H₂ (scission of its O–H bond), up to 6.1 per nm².", "r²SCAN+rVV10": -2.69, "rev-vdW-DF2": -2.42, "optB88-vdW": -2.52, "RPBE": -1.35}, {"member": "NMe₃ [trimethylamine]", "note": "NMe₃ → C₃H₈N* + ½ H₂ (scission of one of its C–H bonds), up to 3.4 per nm². Its own record lists a doubt.", "r²SCAN+rVV10": -1.5, "rev-vdW-DF2": -1.31, "optB88-vdW": -1.27, "RPBE": -0.13}, {"member": "OctPO₃H₂ [octylphosphonic acid]", "note": "OctPO₃H₂ → PC₈H₁₈O₃* + ½ H₂ (scission of its O–H bond), up to 5.4 per nm². Its own record lists a doubt.", "r²SCAN+rVV10": -3.37, "rev-vdW-DF2": -2.99, "optB88-vdW": -3.21, "RPBE": -0.76}, {"member": "OctSH [1-octanethiol]", "note": "OctSH → C₈H₁₇S* + ½ H₂ (a reaction in which its S–H bond parts), up to 6.1 per nm².", "r²SCAN+rVV10": -3.28, "rev-vdW-DF2": -2.97, "optB88-vdW": -3.04, "RPBE": -1.21}, {"member": "PhCOOH [benzoic acid]", "note": "PhCOOH → C₇H₅O₂* + ½ H₂ (scission of its O–H bond), up to 2.0 per nm².", "r²SCAN+rVV10": -4.4, "rev-vdW-DF2": -3.9, "optB88-vdW": -3.66, "RPBE": -1.72}, {"member": "PhNMe₂ [N,N-dimethylaniline]", "note": "PhNMe₂ → C₈H₁₀N* + ½ H₂ (scission of one of its C–H bonds), up to 2.0 per nm². Its own record lists a doubt.", "r²SCAN+rVV10": -3.49, "rev-vdW-DF2": -3.0, "optB88-vdW": -2.69, "RPBE": -0.71}, {"member": "PhPO₃H₂ [phenylphosphonic acid]", "note": "PhPO₃H₂ → PC₆H₆O₃* + ½ H₂ (scission of its O–H bond), up to 2.0 per nm².", "r²SCAN+rVV10": -5.32, "rev-vdW-DF2": -4.81, "optB88-vdW": -4.61, "RPBE": -2.5}, {"member": "PhSH [benzenethiol]", "note": "PhSH → C₆H₅S* + ½ H₂ (scission of its S–H bond), up to 2.0 per nm².", "r²SCAN+rVV10": -4.84, "rev-vdW-DF2": -4.32, "optB88-vdW": -3.98, "RPBE": -2.42}, {"member": "Si(nBu)(OH)₃ [butyltrihydroxysilane]", "note": "Si(nBu)(OH)₃ → SiC₄H₁₁O₃* + ½ H₂ (scission of its O–H bond), up to 5.4 per nm². Its own record lists a doubt.", "r²SCAN+rVV10": -2.56, "rev-vdW-DF2": -2.29, "optB88-vdW": -2.44, "RPBE": -0.76}, {"member": "Si(nPr)(OMe)₃ [trimethoxy(propyl)silane]", "note": "Si(nPr)(OMe)₃ → SiC₅H₁₃O₂* + CH₂O* + ½ H₂ (scission of one of its C–H bonds), up to 2.0 per nm². Its own record lists a doubt.", "r²SCAN+rVV10": -2.94, "rev-vdW-DF2": -2.58, "optB88-vdW": -2.53, "RPBE": -0.47}, {"member": "Si(nPr)Cl₃ [trichloro(propyl)silane]", "note": "Si(nPr)Cl₃ → SiC₃H₇* + 3 Cl*, up to 1.3 per nm².", "r²SCAN+rVV10": -5.49, "rev-vdW-DF2": -4.98, "optB88-vdW": -4.84, "RPBE": -3.12}, {"member": "SiH₃(nBu) [butylsilane]", "note": "SiH₃(nBu) → SiC₄H₁₁* + ½ H₂ (scission of its Si–H bond), up to 4.7 per nm². Its own record lists a doubt.", "r²SCAN+rVV10": -2.89, "rev-vdW-DF2": -2.52, "optB88-vdW": -2.39, "RPBE": -1.5}, {"member": "SiMe(NMe₂)₃ [tris(dimethylamino)(methyl)silane]", "note": "SiMe(NMe₂)₃ → SiC₅H₁₅N₂* + C₂H₆N*, up to 1.3 per nm².", "r²SCAN+rVV10": -3.89, "rev-vdW-DF2": -3.51, "optB88-vdW": -3.45, "RPBE": -0.94}, {"member": "SiMe₂(C₂H₄CF₃)(NMe₂) [(dimethylamino)dimethyl(3,3,3-trifluoropropyl)silane]", "note": "SiMe₂(C₂H₄CF₃)(NMe₂) → SiC₆H₁₃NF₃* + CH₃*, up to 1.3 per nm². Its own record lists a doubt.", "r²SCAN+rVV10": -3.08, "rev-vdW-DF2": -2.64, "optB88-vdW": -2.53, "RPBE": -0.45}, {"member": "SiMe₂(NMe₂)₂ [bis(dimethylamino)dimethylsilane]", "note": "SiMe₂(NMe₂)₂ → SiC₄H₁₂N* + C₂H₆N*, up to 1.3 per nm².", "r²SCAN+rVV10": -3.34, "rev-vdW-DF2": -3.0, "optB88-vdW": -2.93, "RPBE": -0.8}, {"member": "SiMe₂(nBu)(NMe₂) [butyl(dimethylamino)dimethylsilane]", "note": "SiMe₂(nBu)(NMe₂) → SiC₈H₂₀N* + ½ H₂ (scission of one of its C–H bonds), up to 2.0 per nm².", "r²SCAN+rVV10": -1.93, "rev-vdW-DF2": -1.65, "optB88-vdW": -1.64, "RPBE": 0.51}, {"member": "SiMe₂(nOct)(NMe₂) [(dimethylamino)dimethyl(octyl)silane]", "note": "SiMe₂(nOct)(NMe₂) → SiC₁₁H₂₆N* + CH₃*, up to 1.3 per nm². Its own record lists a doubt.", "r²SCAN+rVV10": -3.66, "rev-vdW-DF2": -3.14, "optB88-vdW": -3.07, "RPBE": -0.02}, {"member": "SiMe₂(tBu)(NMe₂) [(tert-butyl)(dimethylamino)dimethylsilane]", "note": "SiMe₂(tBu)(NMe₂) → SiC₈H₂₀N* + ½ H₂ (scission of one of its C–H bonds), up to 2.0 per nm². Its own record lists a doubt.", "r²SCAN+rVV10": -1.59, "rev-vdW-DF2": -1.33, "optB88-vdW": -1.3, "RPBE": 0.61}, {"member": "SiMe₂Cl₂ [dichlorodimethylsilane]", "note": "SiMe₂Cl₂ → SiC₂H₆* + 2 Cl*, up to 2.0 per nm². Its own record lists a doubt.", "r²SCAN+rVV10": -3.56, "rev-vdW-DF2": -3.16, "optB88-vdW": -3.0, "RPBE": -1.52}, {"member": "SiMe₃(NEt₂) [(diethylamino)trimethylsilane]", "note": "SiMe₃(NEt₂) → SiC₇H₁₈N* + ½ H₂ (scission of one of its C–H bonds), up to 2.0 per nm². Its own record lists a doubt.", "r²SCAN+rVV10": -1.52, "rev-vdW-DF2": -1.26, "optB88-vdW": -1.21, "RPBE": 0.79}, {"member": "SiMe₃(NMe₂) [(dimethylamino)trimethylsilane]", "note": "SiMe₃(NMe₂) → SiC₅H₁₄N* + ½ H₂ (scission of one of its C–H bonds), up to 2.0 per nm².", "r²SCAN+rVV10": -1.63, "rev-vdW-DF2": -1.39, "optB88-vdW": -1.34, "RPBE": 0.36}, {"member": "SiMe₃Cl [chlorotrimethylsilane]", "note": "SiMe₃Cl → SiC₃H₉* + Cl*, up to 2.0 per nm². Its own record lists a doubt.", "r²SCAN+rVV10": -2.41, "rev-vdW-DF2": -2.08, "optB88-vdW": -1.95, "RPBE": -0.53}, {"member": "acetone", "note": "acetone → C₃H₅O* + ½ H₂ (scission of one of its C–H bonds), up to 4.7 per nm².", "r²SCAN+rVV10": -2.08, "rev-vdW-DF2": -1.84, "optB88-vdW": -1.78, "RPBE": -0.63}, {"member": "aniline", "note": "aniline → C₆H₆N* + ½ H₂ (scission of its N–H bond), up to 2.7 per nm².", "r²SCAN+rVV10": -3.16, "rev-vdW-DF2": -2.84, "optB88-vdW": -2.62, "RPBE": -0.99}, {"member": "benzaldehyde", "note": "benzaldehyde → C₇H₅O* + ½ H₂ (scission of one of its C–H bonds), up to 2.0 per nm².", "r²SCAN+rVV10": -4.11, "rev-vdW-DF2": -3.63, "optB88-vdW": -3.33, "RPBE": -1.61}, {"member": "benzotriazole", "note": "benzotriazole → C₆H₅N₃*, up to 2.0 per nm². Its own record lists a doubt.", "r²SCAN+rVV10": -6.11, "rev-vdW-DF2": -5.5, "optB88-vdW": -5.25, "RPBE": -3.11}, {"member": "butanal", "note": "butanal → C₄H₇O* + ½ H₂ (scission of one of its C–H bonds), up to 4.0 per nm².", "r²SCAN+rVV10": -2.31, "rev-vdW-DF2": -2.05, "optB88-vdW": -1.99, "RPBE": -0.71}, {"member": "ethanedithiol [1,2-ethanedithiol]", "note": "ethanedithiol → C₂H₅S₂* + ½ H₂ (a reaction in which its S–H bond parts), up to 3.4 per nm². Its own record lists a doubt.", "r²SCAN+rVV10": -3.91, "rev-vdW-DF2": -3.56, "optB88-vdW": -3.42, "RPBE": -2.27}, {"member": "hexyne [3-hexyne]", "note": "hexyne → C₆H₉* + ½ H₂ (scission of one of its C–H bonds), up to 3.4 per nm².", "r²SCAN+rVV10": -4.07, "rev-vdW-DF2": -3.72, "optB88-vdW": -3.58, "RPBE": -2.27}, {"member": "iPrOH [isopropanol]", "note": "iPrOH → C₃H₇O* + ½ H₂ (scission of its O–H bond), up to 4.0 per nm².", "r²SCAN+rVV10": -1.94, "rev-vdW-DF2": -1.75, "optB88-vdW": -1.84, "RPBE": -0.7}, {"member": "imidazole", "note": "imidazole → C₃H₃N₂* + ½ H₂ (scission of one of its C–H bonds), up to 6.1 per nm².", "r²SCAN+rVV10": -2.39, "rev-vdW-DF2": -2.13, "optB88-vdW": -2.07, "RPBE": -1.07}, {"member": "nPrCOOH [butanoic acid]", "note": "nPrCOOH → C₄H₇O* + O* + ½ H₂ (scission of its O–H bond, in whose relaxed product other bonds changed too (C–O parted)), up to 4.0 per nm². Its own record lists a doubt.", "r²SCAN+rVV10": -4.24, "rev-vdW-DF2": -3.8, "optB88-vdW": -3.81, "RPBE": -2.34}, {"member": "phenol", "note": "phenol → C₆H₅O* + ½ H₂ (scission of its O–H bond), up to 2.7 per nm².", "r²SCAN+rVV10": -3.42, "rev-vdW-DF2": -3.08, "optB88-vdW": -2.92, "RPBE": -1.38}, {"member": "pyridine", "note": "pyridine → C₅H₄N* + ½ H₂ (scission of one of its C–H bonds), up to 4.7 per nm².", "r²SCAN+rVV10": -2.52, "rev-vdW-DF2": -2.24, "optB88-vdW": -2.05, "RPBE": -0.77}, {"member": "pyrrole", "note": "pyrrole → C₄H₄N* + ½ H₂ (scission of one of its C–H bonds), up to 4.7 per nm². Its own record lists a doubt.", "r²SCAN+rVV10": -2.07, "rev-vdW-DF2": -1.82, "optB88-vdW": -1.7, "RPBE": -0.54}, {"member": "thiophene", "note": "thiophene → C₄H₄S*, up to 2.7 per nm².", "r²SCAN+rVV10": -4.52, "rev-vdW-DF2": -4.1, "optB88-vdW": -3.91, "RPBE": -2.6}, {"member": "toluidine [p-toluidine]", "note": "toluidine → C₇H₈N* + ½ H₂ (scission of one of its C–H bonds), up to 2.0 per nm².", "r²SCAN+rVV10": -3.6, "rev-vdW-DF2": -3.09, "optB88-vdW": -2.75, "RPBE": -0.93}, {"member": "triazole [1,2,4-triazole]", "note": "triazole → C₂H₃N₃*, up to 2.7 per nm². Its own record lists a doubt.", "r²SCAN+rVV10": -5.58, "rev-vdW-DF2": -5.03, "optB88-vdW": -4.9, "RPBE": -3.46}], "agreement": {"margin": 0.03, "all methods but RPBE": {"on_each_member's_sign": {"agree": 64, "disagree": 0}, "on_each_pair's_order": {"agree": 1867, "disagree": 85, "too_close_to_tell": 64}}, "all methods": {"on_each_member's_sign": {"agree": 58, "disagree": 5, "too_close_to_tell": 1}, "on_each_pair's_order": {"agree": 1510, "disagree": 433, "too_close_to_tell": 73}}, "rev-vdW-DF2 against r²SCAN+rVV10": {"on_each_member's_sign": {"agree": 64, "disagree": 0}, "on_each_pair's_order": {"agree": 1950, "disagree": 9, "too_close_to_tell": 57}, "mean_difference": 0.354, "mean_absolute_difference_as_percent_of_the_mean_size": 11.0, "mean_absolute_difference_in_changes_between_members_as_percent_of_their_mean_size": 10.7}, "optB88-vdW against r²SCAN+rVV10": {"on_each_member's_sign": {"agree": 64, "disagree": 0}, "on_each_pair's_order": {"agree": 1874, "disagree": 79, "too_close_to_tell": 63}, "mean_difference": 0.434, "mean_absolute_difference_as_percent_of_the_mean_size": 13.4, "mean_absolute_difference_in_changes_between_members_as_percent_of_their_mean_size": 19.1}, "RPBE against r²SCAN+rVV10": {"on_each_member's_sign": {"agree": 58, "disagree": 5, "too_close_to_tell": 1}, "on_each_pair's_order": {"agree": 1552, "disagree": 395, "too_close_to_tell": 69}, "mean_difference": 2.0, "mean_absolute_difference_as_percent_of_the_mean_size": 62.0, "mean_absolute_difference_in_changes_between_members_as_percent_of_their_mean_size": 56.9}}}, {"quantity": "the mean energy of adding a molecule, up to the full layer, in eV", "methods_and_checks": ["Plane-wave PAW DFT on slabs in the DFT code, with no zero-point terms. Learned potentials proposed the packings, r²SCAN+rVV10 relaxed them, and any other method is a single point on those. Each energy is that of its own equation, and the full layer is by our own criterion. A lower packing may exist. This method's transition states missed our check against measurements: r²SCAN+rVV10 put 18 of 19, mostly of small molecules on silicon and metals, lower against the gas than experiments do, and was off by 0.38 eV on average (76% of their mean size, or 3.7 decades in a rate at 250 °C), and rev-vdW-DF2 by 0.30 eV (59%). A second check judged r²SCAN+rVV10's mean errors by pass marks that we fixed beforehand. Its measurements are mostly of small molecules, and its desorptions mostly of weakly bound ones, near 200 K. The 55 free-energy barriers to desorption from metals were 22% off, mostly too high, which passes, but is no better than guessing one value for all (rev-vdW-DF2 was 30% off, mostly too low, and misses). Without Au and Ag r²SCAN+rVV10's error is 32%, which would miss. The 31 on bare oxides and graphite were 18% off, which passes (rev-vdW-DF2 was 29% off, and misses). The 20 prefactors of desorption were 1.5 decades off, mostly too high, which only just passes, but is no better than guessing one value for all. The 16 free-energy barriers to a first reaction on metals were 26% off, mostly too low, which misses (rev-vdW-DF2 was 26% off, mostly too low, and misses). The 14 free-energy barriers to a layer's decomposition on metals were 51% off, mostly too high, which misses, and is no better than guessing one value for all (rev-vdW-DF2 was 50% off, and misses). The worst was four times too high, in a perfect layer that left its fragments no free site, and 3 more layers gave no value. The 10 chances that a precursor reacts at a collision were 4.2 decades off, too high in 8, which misses, and is no better than guessing one value for all (rev-vdW-DF2 was 4.0 decades off, too high in 8, and misses). About half of those references are our estimates from the dose that saturates a face, whereas the calculation is for its best site. The 12 chances that H₂ or CH₄ reacts at a collision with a metal were 1.6 decades off, too high in 12, which passes (rev-vdW-DF2 was 1.0 decades off, too high in 10, and passes). The 43 full layers' densities were 27% off, which misses. On metals the outcome was right for 42 of 43 molecules that react on heating, and 18 of 27 that leave whole, which misses. Another 5 of its slowest cases hadn't ended. No rate was checked for a precursor of Mo, Ru or Hf, on a native oxide, or for any precursor on a layer. The agreement is also counted without RPBE, for lack of a dispersion term. These are calculated steps on ideal slabs, and no forecast of whether or where a film grows, even where the methods agree. A rule that we built on such steps called 22 of 50 published cases of selective deposition rightly (44%), where always saying “no selectivity” gets 25."], "members": [{"member": "APTES [(3-aminopropyl)triethoxysilane]", "note": "APTES → SiC₇H₁₈NO₂* + C₂H₅O*, up to 1.3 per nm².", "r²SCAN+rVV10": -3.69, "rev-vdW-DF2": -3.26, "optB88-vdW": -3.33, "RPBE": 0.04}, {"member": "AcOH [acetic acid]", "note": "AcOH → C₂H₃O₂* + ½ H₂ (scission of its O–H bond), up to 7.4 per nm².", "r²SCAN+rVV10": -2.25, "rev-vdW-DF2": -2.04, "optB88-vdW": -2.19, "RPBE": -0.85}, {"member": "BuCCH [1-hexyne]", "note": "BuCCH → C₆H₉* + ½ H₂ (scission of its C–H bond), up to 5.4 per nm². Its own record lists a doubt.", "r²SCAN+rVV10": -3.91, "rev-vdW-DF2": -3.57, "optB88-vdW": -3.51, "RPBE": -2.08}, {"member": "BuCHCH₂ [1-hexene]", "note": "BuCHCH₂ → C₆H₁₁* + ½ H₂ (scission of one of its C–H bonds), up to 3.4 per nm².", "r²SCAN+rVV10": -1.8, "rev-vdW-DF2": -1.52, "optB88-vdW": -1.44, "RPBE": 0.09}, {"member": "BuCN [pentanenitrile]", "note": "BuCN → C₅H₈N* + ½ H₂ (scission of one of its C–H bonds), up to 2.7 per nm².", "r²SCAN+rVV10": -3.3, "rev-vdW-DF2": -2.94, "optB88-vdW": -2.79, "RPBE": -1.03}, {"member": "BuNH₂ [butylamine]", "note": "BuNH₂ → C₄H₁₀N* + ½ H₂ (scission of its N–H bond), up to 6.1 per nm². Its own record lists a doubt.", "r²SCAN+rVV10": -1.59, "rev-vdW-DF2": -1.48, "optB88-vdW": -1.62, "RPBE": 0.01}, {"member": "BuPO₃H₂ [butylphosphonic acid]", "note": "BuPO₃H₂ → PC₄H₁₀O₃* + ½ H₂ (scission of its O–H bond), up to 5.4 per nm². Its own record lists a doubt.", "r²SCAN+rVV10": -3.0, "rev-vdW-DF2": -2.68, "optB88-vdW": -2.94}, {"member": "BuSH [butanethiol]", "note": "BuSH → C₄H₉S* + ½ H₂ (scission of its S–H bond), up to 6.1 per nm².", "r²SCAN+rVV10": -2.59, "rev-vdW-DF2": -2.41, "optB88-vdW": -2.5, "RPBE": -1.05}, {"member": "CF₃COOH [trifluoroacetic acid]", "note": "CF₃COOH → C₂OF₃* + O* + ½ H₂ (scission of its O–H bond, in whose relaxed product other bonds changed too (C–O parted)), up to 3.4 per nm². Its own record lists a doubt.", "r²SCAN+rVV10": -4.21, "rev-vdW-DF2": -3.76, "optB88-vdW": -3.84, "RPBE": -2.3}, {"member": "CF₃C₂H₄SH [3,3,3-trifluoropropanethiol]", "note": "CF₃C₂H₄SH → C₃H₄SF₃* + ½ H₂ (scission of its S–H bond), up to 6.1 per nm². Its own record lists a doubt.", "r²SCAN+rVV10": -2.48, "rev-vdW-DF2": -2.21, "optB88-vdW": -2.31, "RPBE": -0.81}, {"member": "C₆H₆ [benzene]", "note": "C₆H₆ → C₆H₅* + ½ H₂ (scission of one of its C–H bonds), up to 2.7 per nm².", "r²SCAN+rVV10": -1.83, "rev-vdW-DF2": -1.54, "optB88-vdW": -1.3, "RPBE": 0.14}, {"member": "EtI [iodoethane]", "note": "EtI → C₂H₄* + I* + ½ H₂ (scission of its C–I bond, in whose relaxed product other bonds changed too (C–H parted)), up to 2.7 per nm². Its own record lists a doubt.", "r²SCAN+rVV10": -3.14, "rev-vdW-DF2": -2.81, "optB88-vdW": -2.69, "RPBE": -1.44}, {"member": "EtOH [ethanol]", "note": "EtOH → C₂H₅O* + ½ H₂ (scission of its O–H bond), up to 6.7 per nm².", "r²SCAN+rVV10": -1.45, "rev-vdW-DF2": -1.32, "optB88-vdW": -1.43}, {"member": "EtSH [ethanethiol]", "note": "EtSH → C₂H₅S* + ½ H₂ (scission of its S–H bond), up to 6.1 per nm². Its own record lists a doubt.", "r²SCAN+rVV10": -2.43, "rev-vdW-DF2": -2.27, "optB88-vdW": -2.29, "RPBE": -1.25}, {"member": "Et₂S [diethyl sulfide]", "note": "Et₂S → C₂H₅S* + C₂H₅*, up to 2.7 per nm².", "r²SCAN+rVV10": -3.32, "rev-vdW-DF2": -2.95, "optB88-vdW": -2.9, "RPBE": -1.37}, {"member": "Et₂S₂ [diethyl disulfide]", "note": "Et₂S₂ → 2 C₂H₅S*, up to 2.7 per nm².", "r²SCAN+rVV10": -5.18, "rev-vdW-DF2": -4.72, "optB88-vdW": -4.71, "RPBE": -2.93}, {"member": "FC₆H₄NH₂ [4-fluoroaniline]", "note": "FC₆H₄NH₂ → C₆H₅NF* + ½ H₂ (scission of its N–H bond), up to 2.7 per nm².", "r²SCAN+rVV10": -2.68, "rev-vdW-DF2": -2.34, "optB88-vdW": -2.16, "RPBE": -0.25}, {"member": "HBpin [pinacolborane]", "note": "HBpin → BC₆H₁₂O₂* + ½ H₂ (scission of its B–H bond), up to 2.7 per nm². Its own record lists a doubt.", "r²SCAN+rVV10": -1.46, "rev-vdW-DF2": -1.2, "optB88-vdW": -1.28, "RPBE": 0.49}, {"member": "HCOOH [formic acid]", "note": "HCOOH → CHO₂* + ½ H₂ (scission of its O–H bond), up to 7.4 per nm². Its own record lists a doubt.", "r²SCAN+rVV10": -2.26, "rev-vdW-DF2": -2.05, "optB88-vdW": -2.15, "RPBE": -1.12}, {"member": "Hacac [acetylacetone (enol)]", "note": "Hacac → C₅H₇O₂* + ½ H₂ (scission of its O–H bond), up to 2.7 per nm². Its own record lists a doubt.", "r²SCAN+rVV10": -3.26, "rev-vdW-DF2": -2.88, "optB88-vdW": -2.9, "RPBE": -0.8}, {"member": "HexSH [hexanethiol]", "note": "HexSH → C₆H₁₃S* + ½ H₂ (scission of its S–H bond), up to 6.1 per nm².", "r²SCAN+rVV10": -2.79, "rev-vdW-DF2": -2.59, "optB88-vdW": -2.74, "RPBE": -0.95}, {"member": "Hhfac [hexafluoroacetylacetone (enol)]", "note": "Hhfac → C₅HO₂F₆* + ½ H₂ (scission of its O–H bond), up to 2.0 per nm².", "r²SCAN+rVV10": -4.3, "rev-vdW-DF2": -3.72, "optB88-vdW": -3.83, "RPBE": -1.43}, {"member": "Hthd [2,2,6,6-tetramethyl-3,5-heptanedione (enol)]", "note": "Hthd → C₁₁H₁₉O₂* + ½ H₂ (scission of its O–H bond), up to 1.3 per nm². Its own record lists a doubt.", "r²SCAN+rVV10": -3.71, "rev-vdW-DF2": -3.22, "optB88-vdW": -3.31, "RPBE": -0.35}, {"member": "IMe [1,3-dimethylimidazol-2-ylidene]", "note": "IMe → C₅H₇N₂* + ½ H₂ (scission of one of its C–H bonds), up to 3.4 per nm².", "r²SCAN+rVV10": -2.51, "rev-vdW-DF2": -2.29, "optB88-vdW": -2.3, "RPBE": -0.59}, {"member": "IiPr [1,3-diisopropylimidazol-2-ylidene]", "note": "IiPr → C₉H₁₅N₂* + ½ H₂ (scission of one of its C–H bonds), up to 1.3 per nm².", "r²SCAN+rVV10": -3.82, "rev-vdW-DF2": -3.4, "optB88-vdW": -3.25}, {"member": "MeSH [methanethiol]", "note": "MeSH → CH₃S* + ½ H₂ (scission of its S–H bond), up to 8.1 per nm². Its own record lists a doubt.", "r²SCAN+rVV10": -2.03, "rev-vdW-DF2": -1.88, "optB88-vdW": -1.84, "RPBE": -0.9}, {"member": "MeSO₃H [methanesulfonic acid]", "note": "MeSO₃H → CH₃SO₃* + ½ H₂ (scission of its O–H bond), up to 6.1 per nm².", "r²SCAN+rVV10": -2.38, "rev-vdW-DF2": -2.07, "optB88-vdW": -2.24, "RPBE": -0.58}, {"member": "NMe₃ [trimethylamine]", "note": "NMe₃ → C₃H₈N* + ½ H₂ (scission of one of its C–H bonds), up to 3.4 per nm². Its own record lists a doubt.", "r²SCAN+rVV10": -1.11, "rev-vdW-DF2": -0.92, "optB88-vdW": -0.88, "RPBE": 0.39}, {"member": "OctPO₃H₂ [octylphosphonic acid]", "note": "OctPO₃H₂ → PC₈H₁₈O₃* + ½ H₂ (scission of its O–H bond), up to 5.4 per nm². Its own record lists a doubt.", "r²SCAN+rVV10": -3.25, "rev-vdW-DF2": -2.91, "optB88-vdW": -3.3}, {"member": "OctSH [1-octanethiol]", "note": "OctSH → C₈H₁₇S* + ½ H₂ (a reaction in which its S–H bond parts), up to 6.1 per nm².", "r²SCAN+rVV10": -2.95, "rev-vdW-DF2": -2.74, "optB88-vdW": -2.97, "RPBE": -0.7}, {"member": "PhCOOH [benzoic acid]", "note": "PhCOOH → C₇H₅O₂* + ½ H₂ (scission of its O–H bond), up to 2.0 per nm².", "r²SCAN+rVV10": -4.64, "rev-vdW-DF2": -4.13, "optB88-vdW": -3.9, "RPBE": -1.75}, {"member": "PhNMe₂ [N,N-dimethylaniline]", "note": "PhNMe₂ → C₈H₁₀N* + ½ H₂ (scission of one of its C–H bonds), up to 2.0 per nm². Its own record lists a doubt.", "r²SCAN+rVV10": -3.14, "rev-vdW-DF2": -2.71, "optB88-vdW": -2.39, "RPBE": -0.12}, {"member": "PhPO₃H₂ [phenylphosphonic acid]", "note": "PhPO₃H₂ → PC₆H₆O₃* + ½ H₂ (scission of its O–H bond), up to 2.0 per nm².", "r²SCAN+rVV10": -5.26, "rev-vdW-DF2": -4.73, "optB88-vdW": -4.55, "RPBE": -2.13}, {"member": "PhSH [benzenethiol]", "note": "PhSH → C₆H₅S* + ½ H₂ (scission of its S–H bond), up to 2.0 per nm².", "r²SCAN+rVV10": -4.8, "rev-vdW-DF2": -4.32, "optB88-vdW": -3.98, "RPBE": -2.3}, {"member": "Si(nBu)(OH)₃ [butyltrihydroxysilane]", "note": "Si(nBu)(OH)₃ → SiC₄H₁₁O₃* + ½ H₂ (scission of its O–H bond), up to 5.4 per nm². Its own record lists a doubt.", "r²SCAN+rVV10": -2.71, "rev-vdW-DF2": -2.4, "optB88-vdW": -2.64, "RPBE": -0.2}, {"member": "Si(nPr)(OMe)₃ [trimethoxy(propyl)silane]", "note": "Si(nPr)(OMe)₃ → SiC₅H₁₃O₂* + CH₂O* + ½ H₂ (scission of one of its C–H bonds), up to 2.0 per nm². Its own record lists a doubt.", "r²SCAN+rVV10": -2.42, "rev-vdW-DF2": -2.06, "optB88-vdW": -2.05, "RPBE": 0.5}, {"member": "Si(nPr)Cl₃ [trichloro(propyl)silane]", "note": "Si(nPr)Cl₃ → SiC₃H₇* + 3 Cl*, up to 1.3 per nm².", "rev-vdW-DF2": -4.91, "optB88-vdW": -4.78}, {"member": "SiH₃(nBu) [butylsilane]", "note": "SiH₃(nBu) → SiC₄H₁₁* + ½ H₂ (scission of its Si–H bond), up to 4.7 per nm². Its own record lists a doubt.", "r²SCAN+rVV10": -2.98, "rev-vdW-DF2": -2.62, "optB88-vdW": -2.54, "RPBE": -1.41}, {"member": "SiMe(NMe₂)₃ [tris(dimethylamino)(methyl)silane]", "note": "SiMe(NMe₂)₃ → SiC₅H₁₅N₂* + C₂H₆N*, up to 1.3 per nm².", "r²SCAN+rVV10": -3.28, "rev-vdW-DF2": -2.88, "optB88-vdW": -2.87, "RPBE": 0.11}, {"member": "SiMe₂(C₂H₄CF₃)(NMe₂) [(dimethylamino)dimethyl(3,3,3-trifluoropropyl)silane]", "note": "SiMe₂(C₂H₄CF₃)(NMe₂) → SiC₆H₁₃NF₃* + CH₃*, up to 1.3 per nm². Its own record lists a doubt.", "r²SCAN+rVV10": -3.01, "rev-vdW-DF2": -2.57, "optB88-vdW": -2.49, "RPBE": -0.28}, {"member": "SiMe₂(NMe₂)₂ [bis(dimethylamino)dimethylsilane]", "note": "SiMe₂(NMe₂)₂ → SiC₄H₁₂N* + C₂H₆N*, up to 1.3 per nm².", "r²SCAN+rVV10": -3.12, "rev-vdW-DF2": -2.78, "optB88-vdW": -2.75, "RPBE": -0.36}, {"member": "SiMe₂(nBu)(NMe₂) [butyl(dimethylamino)dimethylsilane]", "note": "SiMe₂(nBu)(NMe₂) → SiC₈H₂₀N* + ½ H₂ (scission of one of its C–H bonds), up to 2.0 per nm².", "r²SCAN+rVV10": -1.53, "rev-vdW-DF2": -1.3, "optB88-vdW": -1.37, "RPBE": 0.94}, {"member": "SiMe₂(nOct)(NMe₂) [(dimethylamino)dimethyl(octyl)silane]", "note": "SiMe₂(nOct)(NMe₂) → SiC₁₁H₂₆N* + CH₃*, up to 1.3 per nm². Its own record lists a doubt.", "r²SCAN+rVV10": -3.25, "rev-vdW-DF2": -2.8, "optB88-vdW": -2.83, "RPBE": 0.38}, {"member": "SiMe₂(tBu)(NMe₂) [(tert-butyl)(dimethylamino)dimethylsilane]", "note": "SiMe₂(tBu)(NMe₂) → SiC₈H₂₀N* + ½ H₂ (scission of one of its C–H bonds), up to 2.0 per nm². Its own record lists a doubt.", "r²SCAN+rVV10": -1.4, "rev-vdW-DF2": -1.16, "optB88-vdW": -1.26, "RPBE": 1.06}, {"member": "SiMe₂Cl₂ [dichlorodimethylsilane]", "note": "SiMe₂Cl₂ → SiC₂H₆* + 2 Cl*, up to 2.0 per nm². Its own record lists a doubt.", "r²SCAN+rVV10": -3.46, "rev-vdW-DF2": -3.09, "optB88-vdW": -2.98, "RPBE": -1.24}, {"member": "SiMe₃(NEt₂) [(diethylamino)trimethylsilane]", "note": "SiMe₃(NEt₂) → SiC₇H₁₈N* + ½ H₂ (scission of one of its C–H bonds), up to 2.0 per nm². Its own record lists a doubt.", "r²SCAN+rVV10": -1.35, "rev-vdW-DF2": -1.09, "optB88-vdW": -1.12, "RPBE": 1.24}, {"member": "SiMe₃(NMe₂) [(dimethylamino)trimethylsilane]", "note": "SiMe₃(NMe₂) → SiC₅H₁₄N* + ½ H₂ (scission of one of its C–H bonds), up to 2.0 per nm².", "r²SCAN+rVV10": -1.43, "rev-vdW-DF2": -1.21, "optB88-vdW": -1.22, "RPBE": 0.71}, {"member": "SiMe₃Cl [chlorotrimethylsilane]", "note": "SiMe₃Cl → SiC₃H₉* + Cl*, up to 2.0 per nm². Its own record lists a doubt.", "r²SCAN+rVV10": -2.44, "rev-vdW-DF2": -2.09, "optB88-vdW": -1.99, "RPBE": -0.34}, {"member": "acetone", "note": "acetone → C₃H₅O* + ½ H₂ (scission of one of its C–H bonds), up to 4.7 per nm².", "r²SCAN+rVV10": -1.7, "rev-vdW-DF2": -1.5, "optB88-vdW": -1.48, "RPBE": -0.12}, {"member": "aniline", "note": "aniline → C₆H₆N* + ½ H₂ (scission of its N–H bond), up to 2.7 per nm².", "r²SCAN+rVV10": -2.73, "rev-vdW-DF2": -2.42, "optB88-vdW": -2.23, "RPBE": -0.42}, {"member": "benzaldehyde", "note": "benzaldehyde → C₇H₅O* + ½ H₂ (scission of one of its C–H bonds), up to 2.0 per nm².", "r²SCAN+rVV10": -3.93, "rev-vdW-DF2": -3.5, "optB88-vdW": -3.24, "RPBE": -1.33}, {"member": "benzotriazole", "note": "benzotriazole → C₆H₅N₃*, up to 2.0 per nm². Its own record lists a doubt.", "r²SCAN+rVV10": -5.77, "rev-vdW-DF2": -5.22, "optB88-vdW": -5.03, "RPBE": -2.76}, {"member": "butanal", "note": "butanal → C₄H₇O* + ½ H₂ (scission of one of its C–H bonds), up to 4.0 per nm².", "r²SCAN+rVV10": -2.11, "rev-vdW-DF2": -1.88, "optB88-vdW": -1.86, "RPBE": -0.39}, {"member": "ethanedithiol [1,2-ethanedithiol]", "note": "ethanedithiol → C₂H₅S₂* + ½ H₂ (a reaction in which its S–H bond parts), up to 3.4 per nm². Its own record lists a doubt.", "r²SCAN+rVV10": -3.44, "rev-vdW-DF2": -3.15, "optB88-vdW": -3.05, "RPBE": -1.64}, {"member": "hexyne [3-hexyne]", "note": "hexyne → C₆H₉* + ½ H₂ (scission of one of its C–H bonds), up to 3.4 per nm².", "r²SCAN+rVV10": -3.79, "rev-vdW-DF2": -3.43, "optB88-vdW": -3.32, "RPBE": -1.57}, {"member": "iPrOH [isopropanol]", "note": "iPrOH → C₃H₇O* + ½ H₂ (scission of its O–H bond), up to 4.0 per nm².", "r²SCAN+rVV10": -1.71, "rev-vdW-DF2": -1.56, "optB88-vdW": -1.69, "RPBE": -0.33}, {"member": "imidazole", "note": "imidazole → C₃H₃N₂* + ½ H₂ (scission of one of its C–H bonds), up to 6.1 per nm².", "r²SCAN+rVV10": -1.8, "rev-vdW-DF2": -1.62, "optB88-vdW": -1.64}, {"member": "nPrCOOH [butanoic acid]", "note": "nPrCOOH → C₄H₇O* + O* + ½ H₂ (scission of its O–H bond, in whose relaxed product other bonds changed too (C–O parted)), up to 4.0 per nm². Its own record lists a doubt.", "r²SCAN+rVV10": -3.74, "rev-vdW-DF2": -3.4, "optB88-vdW": -3.49, "RPBE": -1.77}, {"member": "phenol", "note": "phenol → C₆H₅O* + ½ H₂ (scission of its O–H bond), up to 2.7 per nm².", "r²SCAN+rVV10": -3.07, "rev-vdW-DF2": -2.75, "optB88-vdW": -2.65, "RPBE": -0.96}, {"member": "pyridine", "note": "pyridine → C₅H₄N* + ½ H₂ (scission of one of its C–H bonds), up to 4.7 per nm².", "r²SCAN+rVV10": -1.84, "rev-vdW-DF2": -1.67, "optB88-vdW": -1.67}, {"member": "pyrrole", "note": "pyrrole → C₄H₄N* + ½ H₂ (scission of one of its C–H bonds), up to 4.7 per nm². Its own record lists a doubt.", "r²SCAN+rVV10": -1.37, "rev-vdW-DF2": -1.17, "optB88-vdW": -1.11, "RPBE": 0.16}, {"member": "thiophene", "note": "thiophene → C₄H₄S*, up to 2.7 per nm².", "r²SCAN+rVV10": -4.3, "rev-vdW-DF2": -3.84, "optB88-vdW": -3.6, "RPBE": -2.14}, {"member": "toluidine [p-toluidine]", "note": "toluidine → C₇H₈N* + ½ H₂ (scission of one of its C–H bonds), up to 2.0 per nm².", "r²SCAN+rVV10": -3.04, "rev-vdW-DF2": -2.59, "optB88-vdW": -2.27, "RPBE": -0.26}, {"member": "triazole [1,2,4-triazole]", "note": "triazole → C₂H₃N₃*, up to 2.7 per nm². Its own record lists a doubt.", "r²SCAN+rVV10": -4.96, "rev-vdW-DF2": -4.52, "optB88-vdW": -4.43, "RPBE": -2.91}]}]}